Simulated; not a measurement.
{"formula": "Tl2CdUS4", "space_group": "P2/m", "property": "magnetic ground state among collinear orders", "method": {"name": "r²SCAN+rVV10", "program": "dft", "known_error": "On compounds of Ce, Yb and the actinides in our tests, it told rightly whether a magnet has a net moment or is an antiferromagnet in 29 of 41, and gave moments to 30 of 43 that have no magnetic order. Its competing phases and elements may have used any of our builds. Put on one zero, their energies agreed within 0.13 meV per atom in nine of ten, but about one magnetic run in fifty ended in another state."}, "notes": ["The moments are spins alone, and a site's is that within a sphere whose radius is about 0.4 of its atom's shortest bond.", "A label such as S1 counts that element's sites, in the structure's order.", "The values with spin–orbit coupling rest on a further run, with no atom moved and the spins started along c. All the others leave it out. A small change in an actinide's spin doesn't show that the coupling matters little.", "A partly filled 5f shell has several states in r²SCAN, and a calculation can end in one that is up to 0.1 eV per atom above the lowest, with another gap and another ranking of the magnetic orders.", "The moments on uranium are the spins alone, without the orbital moment, which opposes the spin and is usually as large or larger. The real moments on uranium, and their order, may be quite different, or they may vanish.", "r²SCAN puts the filled 5f levels of uranium too high and the empty ones too low, so the real gap may be much wider than r²SCAN's.", "The ground state's two gaps alone don't show whether spin–orbit coupling has inverted the bands.", "With spin–orbit coupling a gap in r²SCAN+rVV10 is usually too narrow, unless the bands are inverted, so it needn't be nearer the real one than the gap without."], "caution": "Some of these results are doubtful; see the notes after them.", "structure": {"cell": {"a": 6.688, "b": 4.034, "c": 7.866, "beta": 107.88}, "sites": [["Tl", "1a", 0, 0, 0], ["Tl", "1e", 0.5, 0.5, 0], ["Cd", "1f", 0, 0.5, 0.5], ["U", "1g", 0.5, 0, 0.5], ["S", "2m", 0.2374, 0, 0.6975], ["S", "2n", 0.2726, 0.5, 0.2949]], "relaxed_in": "r²SCAN+rVV10", "starting_structure": "a calculated one from the Alexandria database"}, "values": {"magnetic_order": "ferromagnetic", "kind_of_order_is_decided_in_this_method": false, "net_moment_μB_per_formula_unit": 2.0, "magnetisation_T": 0.12, "site_moments_μB": {"U": 1.91, "S1": -0.05, "S2": -0.04}, "with_spin_orbit": {"sizes_of_spin_moments_μB": {"U": 1.78}, "net_spin_moment_μB_per_formula_unit": 1.9}, "without_it_on_the_same_k_points": {"sizes_of_spin_moments_μB": {"U": 1.91}, "net_spin_moment_μB_per_formula_unit": 2.0}, "list_of_orders": [{"order": "spins opposed in all of the U–U pairs at 4.03 Å, none at 6.69 Å and none at 7.87 Å", "energy_meV_per_magnetic_atom": -8.9}, {"order": "spins opposed in all of the U–U pairs at 4.03 Å, none at 6.69 Å and half at 7.87 Å", "energy_meV_per_magnetic_atom": -7.1}, {"order": "spins opposed in all of the U–U pairs at 4.03 Å, none at 6.69 Å and all at 7.87 Å", "energy_meV_per_magnetic_atom": -6.9}, {"order": "spins opposed in all of the U–U pairs at 4.03 Å, all at 6.69 Å and none at 7.87 Å", "energy_meV_per_magnetic_atom": -6.8}, {"order": "parallel spins", "energy_meV_per_magnetic_atom": 0}]}, "ground_state": {"method": "r²SCAN+rVV10", "program": "dft", "energy_above_hull_meV_per_atom": 25}, "notes_on_the_results": {"notes": ["By their coarse meshes of k-points, the list's energies can be several meV off.", "The magnetic order is undecided, since the states that were compared may fill their orbitals differently. The values are for the one that ends lowest.", "This is the lowest state found from ten collinear starts. The list's distances and energies, per U, are from rougher runs with fewer k-points, on the structure relaxed from parallel spins. With the two compared states relaxed and with the full k-points, the best other state (spins opposed in all of the pairs at 4.03 Å, none at 6.69 Å and all at 7.87 Å) lies 16.0 meV per U higher. The gap depends on the magnetic order: on the k-points of the final runs in r²SCAN+rVV10, an order with opposed spins at +16.0 meV per U has a gap about 0.4 eV wider than the given order's. The list leaves out further states, from +1.1 up.", "The list has an opposed order 8.9 meV per U below parallel spins, and no final run has, so they probably reached different fillings of the orbitals. So the order is in doubt, and the final runs' difference needn't be a coupling of the spins."]}}